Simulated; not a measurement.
{"formula": "La6InAl", "space_group": "P4/mmm", "property": "plasma frequency and Fermi velocity", "method": {"name": "r²SCAN", "program": "The DFT code and BoltzTraP2 26.3.1", "known_error": "In our tests on 28 metals, its plasma frequencies missed the measured ones by 13% in the median and were mostly too high, most of all in the magnets Fe and FeSn, at 1.7 and 2.6 times the measured."}, "notes": ["BoltzTraP2 interpolated the bands from 500 irreducible k-points. The sums over the Fermi surface are at 300 K, without spin–orbit coupling. The plasma frequency is Drude's, unscreened. All electrons are taken to have one mean free path λ, which isn't calculated. Correlations that make electrons heavier are left out.", "These are the figures of the magnetic order that is given, and can change much with that order."], "caution": "The crystal's structure or ground state is in some doubt; see the notes after the results.", "values": {"plasma_frequency_eV": 3.53, "rms_fermi_velocity_1e5_m_per_s": 3.34, "resistivity_times_mean_free_path_1e-16_ohm_m2": 14.6, "lowest_plasma_frequency_eV": 3.52, "highest_plasma_frequency_eV": 3.56, "resistivity_times_mean_free_path_along_best_axis_1e-16_ohm_m2": 14.5, "resistivity_times_mean_free_path_along_worst_axis_1e-16_ohm_m2": 14.6, "spin_polarisation_of_current_percent": 1}, "structure": {"cell": {"a": 5.036, "c": 10.059}, "sites": [["La", "1a", 0, 0, 0], ["La", "1b", 0, 0, 0.5], ["La", "4i", 0, 0.5, 0.2556], ["In", "1c", 0.5, 0.5, 0], ["Al", "1d", 0.5, 0.5, 0.5]], "relaxed_in": "r²SCAN", "starting_structure": "a calculated one from the Alexandria database"}, "ground_state": {"method": "r²SCAN", "program": "dft", "energy_above_hull_meV_per_atom": 23, "magnetic_order": "ferromagnetic", "kind_of_order_is_decided_in_this_method": false}, "notes_on_the_results": {"notes": ["The plasma frequency is 3.52 eV in the ab plane and 3.56 along c, with a root mean square of 3.53.", "The resistivity times λ is 14.6 × 10⁻¹⁶ Ω m² in the ab plane and 14.5 along c, with a harmonic mean of 14.6.", "The mean plasma frequency is 2.50 eV for the majority spin and 2.49 eV for the minority spin, which add in squares. In these sums the two spins have 0.80 and 0.57 states per eV and atom, with root-mean-square velocities of 3.10 and 3.65 × 10⁵ m/s. With one relaxation time, the current's spin polarisation is 1%, in favour of the majority spin.", "The remaining notes are on the crystal's structure and ground state.", "The magnetic order is undecided, since the lowest states are too close to rank with confidence. DFT often gives a metal weak moments that the real one lacks, so this one's may not be real."]}, "run_times": {"this_property": ["r²SCAN single point with band energies, 7 runs (8 atoms, 384 k-points, spin-polarised): from 21 s (bands at 40 k-points) to 41 s (bands at 320 k-points) on 16 vCPUs (AMD EPYC), summing to 3.8 min.", "BoltzTraP2, band interpolation and Boltzmann transport, 4 runs (8 atoms): from 4 s (17 bands, 40 irreducible k-points) to 10 s (17 bands, 500 irreducible k-points) on 4 vCPUs (AMD EPYC), summing to 24 s.", "Together these used 62 vCPU-minutes."]}}